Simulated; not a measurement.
{"formula": "LaMg4Cu", "space_group": "P-62m", "property": "plasma frequency and Fermi velocity", "method": {"name": "r²SCAN", "program": "The DFT code and BoltzTraP2 26.3.1", "known_error": "In our tests on 28 metals, its plasma frequencies missed the measured ones by 13% in the median and were mostly too high, most of all in the magnets Fe and FeSn, at 1.7 and 2.6 times the measured."}, "notes": ["BoltzTraP2 interpolated the bands from 132 irreducible k-points. The sums over the Fermi surface are at 300 K, without spin–orbit coupling. The plasma frequency is Drude's, unscreened. All electrons are taken to have one mean free path λ, which isn't calculated. Correlations that make electrons heavier are left out."], "caution": "The crystal's structure or ground state is in some doubt; see the notes after the results.", "values": {"plasma_frequency_eV": 3.17, "rms_fermi_velocity_1e5_m_per_s": 3.78, "resistivity_times_mean_free_path_1e-16_ohm_m2": 19.8, "lowest_plasma_frequency_eV": 2.21, "highest_plasma_frequency_eV": 4.52, "resistivity_times_mean_free_path_along_best_axis_1e-16_ohm_m2": 9.95, "resistivity_times_mean_free_path_along_worst_axis_1e-16_ohm_m2": 39.5}, "structure": {"cell": {"a": 10.294, "c": 4.562}, "sites": [["La", "3f", 0.4067, 0, 0], ["Mg", "3f", 0.748, 0, 0], ["Mg", "3g", 0.1646, 0, 0.5], ["Mg", "6k", 0.1838, 0.7035, 0.5], ["Cu", "1a", 0, 0, 0], ["Cu", "2c", "1/3", "2/3", 0]], "relaxed_in": "r²SCAN", "starting_structure": "a calculated one from the Materials Project"}, "ground_state": {"method": "r²SCAN", "program": "dft", "energy_above_hull_meV_per_atom": 11, "magnetic_order": "none"}, "notes_on_the_results": {"notes": ["The plasma frequency is 2.21 eV in the ab plane and 4.52 along c, with a root mean square of 3.17.", "The resistivity times λ is 39.5 × 10⁻¹⁶ Ω m² in the ab plane and 9.95 along c, with a harmonic mean of 19.8.", "The remaining notes are on the crystal's structure and ground state.", "Learned potentials relaxed some other structures of this formula and put them higher, and DFT didn't calculate them, so one may still be lower."]}, "run_times": {"this_property": ["r²SCAN single point with band energies, 5 runs (18 atoms, 144 k-points): from 13 s (bands at 30 k-points) to 77 s (bands at 320 k-points) on 16 vCPUs, summing to 3.6 min.", "BoltzTraP2, band interpolation and Boltzmann transport, 3 runs (18 atoms, 10 bands): from 4 s (30 irreducible k-points) to 5 s (132 irreducible k-points) on 4 vCPUs (AMD EPYC), summing to 13 s.", "Together these used 58 vCPU-minutes."]}}